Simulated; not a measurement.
{"title": "A matched pair for the selective deposition of HfO₂: HfCl₄, with SiMe₃(NMe₂) as the inhibitor, on Cu(111) and on dried SiO₂", "precursor": "HfCl₄ [hafnium tetrachloride]", "inhibitor": "SiMe₃(NMe₂) [(dimethylamino)trimethylsilane]", "series": ["Selective deposition: HfCl₄ [hafnium tetrachloride], after SiMe₃(NMe₂) [(dimethylamino)trimethylsilane], on two surfaces. The first is bare Cu(111), and the second is each member in turn"], "method": "Plane-wave PAW DFT, on periodic slabs. Learned potentials quenched any glass and proposed the poses and paths, and r²SCAN+rVV10 refined the lowest, so it gives the structures, bond lengths and charges. The other functionals' energies are single points on those structures, with hybrids only where the slab has a gap. A lower pose or path may exist, and only a few sorts of first reaction were searched. On a layer those were up to three sorts at what is left of the surface, and one attack on the inhibitor.", "known_errors": "Such calculations failed our test of whether they predict a measured selectivity. A kinetic rule, which we fixed beforehand, turned their energies into a call of growth on one surface, on the other, or with no selectivity. It was right for 22 of 50 published cases (44%), where always saying “no selectivity” is right for 25. Of the 25 selective cases it got 6 and had 3 backwards, and it called 9 of the other 25 selective. Where all the functionals agreed it was right for 19 of 38. On 24 further cases it got 11, as does that same guess. This tests the slabs, the energies and that rule together, and says nothing of any one energy's accuracy. The simpler comparisons of rates that are given here weren't tested themselves, and neither they nor the methods' agreement should be read as a forecast of whether or where a film grows. Each surface is one small, ideal patch, which is taken to stay as it is. A rate is that of the most reactive site that was found, however scarce, so a face with few such sites can seem as reactive as one with many. Steps, grain boundaries, dirt, later reactions, the precursor's decomposition in the gas and the growth of nuclei are left out, so a ratio of first steps' rates isn't a film's selectivity. This method's transition states missed our check against measurements: r²SCAN+rVV10 put 18 of 19, mostly of small molecules on silicon and metals, lower against the gas than experiments do, and was off by 0.38 eV on average (76% of their mean size, or 3.7 decades in a rate at 250 °C), and rev-vdW-DF2 by 0.30 eV (59%). A second check judged r²SCAN+rVV10's mean errors by pass marks that we fixed beforehand. Its measurements are mostly of small molecules, and its desorptions mostly of weakly bound ones, near 200 K. The 55 free-energy barriers to desorption from metals were 22% off, mostly too high, which passes, but is no better than guessing one value for all (rev-vdW-DF2 was 30% off, mostly too low, and misses). Without Au and Ag r²SCAN+rVV10's error is 32%, which would miss. The 31 on bare oxides and graphite were 18% off, which passes (rev-vdW-DF2 was 29% off, and misses). The 20 prefactors of desorption were 1.5 decades off, mostly too high, which only just passes, but is no better than guessing one value for all. The 16 free-energy barriers to a first reaction on metals were 26% off, mostly too low, which misses (rev-vdW-DF2 was 26% off, mostly too low, and misses). The 14 free-energy barriers to a layer's decomposition on metals were 51% off, mostly too high, which misses, and is no better than guessing one value for all (rev-vdW-DF2 was 50% off, and misses). The worst was four times too high, in a perfect layer that left its fragments no free site, and 3 more layers gave no value. The 10 chances that a precursor reacts at a collision were 4.2 decades off, too high in 8, which misses, and is no better than guessing one value for all (rev-vdW-DF2 was 4.0 decades off, too high in 8, and misses). About half of those references are our estimates from the dose that saturates a face, whereas the calculation is for its best site. The 12 chances that H₂ or CH₄ reacts at a collision with a metal were 1.6 decades off, too high in 12, which passes (rev-vdW-DF2 was 1.0 decades off, too high in 10, and passes). The 43 full layers' densities were 27% off, which misses. On metals the outcome was right for 42 of 43 molecules that react on heating, and 18 of 27 that leave whole, which misses. Another 5 of its slowest cases hadn't ended. No rate was checked for a precursor of Mo, Ru or Hf, on a native oxide, or for any precursor on a layer. The dried SiO₂ slab isn't in its lowest form. The values here count from the slab as it was prepared, unless they say otherwise. ", "definitions": "Energies are electronic ones, in eV, with no zero-point term. A binding energy, a top and a reaction energy count from the surface and the molecule apart, and are negative where they lie lower. A reaction's top is its highest saddle, or what stands in for one, and its products may lie higher still. Its barrier is that top above the whole molecule's bound state, as it's given. No barrier was searched between that state and the gas or a path's start, so the desorption barrier is taken as the binding's size. A reaction's values are those of the site where its path was followed, and its product may lie lower at another. A table of the fastest reaction's rates takes each method's own fastest at each temperature. But on a layer each reaction's way in from the gas was followed too, and gives the top where it's the harder step. A star marks what is bound to the surface, and ·H a molecule or ligand that has taken up a hydrogen.", "rates": {"about": "Rates are by transition-state theory, from each named method's energies on r²SCAN+rVV10's structures, with a value for each temperature. The spread is the range of the methods' logarithms. rev-vdW-DF2 and optB88-vdW are close kin, so their agreement shows little. Gases are ideal, with their translation, rigid rotation, symmetry number and spin. Calculated vibrations are r²SCAN+rVV10's harmonic ones, of the whole molecule and of the surface's light atoms that it engages. A small imaginary one counts as real, and any under 50 cm⁻¹ is raised to that. Vibrations from the clean face are r²SCAN+rVV10's harmonic ones for the same sort of state without the inhibitor, so they leave out any entropy that crowding takes. Estimated vibrations come from a rule of ours, which turns a gas's rigid motions into soft vibrations and is fitted to calculated ones, so their prefactors are only typical ones. On 919 calculated states, most of them outside that fit, it misses the free energy's thermal part by 12% on average (about 13-fold in a rate at 280 °C), and by far more with bulky ligands, so it's shifted to match a like calculated state where there is one. Every site is taken to cover 0.2 nm², to match the calculated one, to ignore its neighbours and to trap each molecule that strikes it while it's empty. Desorption follows from that by detailed balance. “At once” marks a constant over kT/h, about 10¹³ s⁻¹, where this theory fails and no spread is given. A reaction's rate is how fast an unreacted site is converted for good, if that were its only reaction. A product can fall back until its by-product leaves, or until a further step uses it up, which is assumed to take a second. Only the time that a site spends unreacted is counted, unless a reaction's note says otherwise, so a rate can exceed that step's. An H atom that splits off an arriving molecule on a metal is assumed not to return. The rate includes the wait for a molecule, so it can't exceed the collisions, and methods that all reach that limit may still differ on the barrier. Tunnelling, other conformers and a weakly bound molecule's free gliding are left out, so the spread isn't the whole error. These are single steps on an ideal face, and not rates of growth.", "celsius": [150, 250, 350], "pressures_Pa": {"precursor": 10, "inhibitor": 100}}, "surfaces": {"Cu(111)": {"is": "bare Cu(111)", "work_function_eV": {"r²SCAN+rVV10": 4.93}}, "dried SiO₂": {"is": "dried amorphous SiO₂, with strained, exposed Si and 1.4 free OH per nm²", "note": "This is one patch of 1.5 nm² of one glass, whose sites differ from each other and from other patches'. It has strained small rings, and hollows about 5 Å deep. Its two silanols are a vicinal pair, with no hydrogen bond. One top Si is strongly flattened, and may be unusually reactive.", "slab's_band_edges_from_the_vacuum_eV": {"r²SCAN+rVV10": {"highest_filled": -8.0, "lowest_empty": -2.2}, "HSE06-D3(BJ)": {"highest_filled": -8.93, "lowest_empty": -2.02}}}}, "precursor_on_the_clean_surfaces": {"Cu(111)": {"cell": "0.88 nm², 64 atoms before the gas, 4×4 k-points and 510 eV", "whole_molecule": {"held_by": "4 bonds between its Hf and the face's Cu and 3 bonds between its Cl and the face's Cu", "shortest_distances_Å": {"its Hf to the face's Cu": 2.51, "its Cl to the face's Cu": 2.43}, "its_most_stretched_bond": "Hf–Cl, by 8%", "bader_charge_of_the_bound_molecule_e": -0.3, "binding_energy_eV": {"r²SCAN+rVV10": -1.24, "rev-vdW-DF2": -0.72, "optB88-vdW": -0.78, "spread": "0.52 eV (42%)"}, "vibrations": "calculated", "desorption": {"log10_prefactor_per_second_at_250_C": 16.5, "log10_rate_constant_per_second": {"r²SCAN+rVV10": [3.0, 5.6, 7.4], "rev-vdW-DF2": [9.2, 10.6, 11.6], "optB88-vdW": [8.5, 10.1, 11.1], "spread": [6.2, 5.0, 4.2]}}}, "fastest_reaction_by_r²SCAN+rVV10_at_250_C": {"equation": "HfCl₄ → HfCl₃* + Cl*", "doubts": ["Some of these results are doubtful; see the notes after them."], "sort": "scission of its Hf–Cl bond", "lengths_at_its_top_Å": {"Hf–Cl, parting": 2.95}, "bader_charge_of_the_gas's_atoms_at_its_end_e": -0.21, "barrier_eV": {"r²SCAN+rVV10": 0.13, "rev-vdW-DF2": 0.08, "optB88-vdW": 0.08, "spread": "0.05 eV (38%)"}, "top_eV": {"r²SCAN+rVV10": -1.11, "rev-vdW-DF2": -0.64, "optB88-vdW": -0.7, "spread": "0.47 eV (42%)"}, "reaction_energy_eV": {"r²SCAN+rVV10": -1.19, "rev-vdW-DF2": -0.71, "optB88-vdW": -0.77, "spread": "0.48 eV (40%)"}, "vibrations": "calculated", "log10_prefactor_per_second_at_250_C": 12.8, "notes_on_the_results": {"doubts": ["By r²SCAN+rVV10 at 250 °C its product mostly falls back, so its rate rests on the assumed further step, and would be higher if that is quicker, as when its parts move apart on the metal or one of them desorbs."]}}, "log10_rate_of_the_fastest_reaction_per_site_per_second": {"r²SCAN+rVV10": [0.0, -1.4, -3.1], "rev-vdW-DF2": [-4.6, -6.1, -7.0], "optB88-vdW": [-3.9, -5.5, -6.5], "spread": [4.6, 4.7, 3.9]}}, "dried SiO₂": {"cell": "1.45 nm², 95 atoms before the gas, 1×1 k-points and 540 eV", "whole_molecule": {"held_by": "1 bond between its Hf and the face's O and 2 hydrogen bonds between its Cl and the face's H", "shortest_distances_Å": {"its Hf to the face's O": 2.3, "its Cl to the face's H": 2.4}, "bader_charge_of_the_bound_molecule_e": -0.02, "binding_energy_eV": {"r²SCAN+rVV10": -1.23, "rev-vdW-DF2": -1.0, "optB88-vdW": -1.25, "HSE06-D3(BJ)": -1.35, "ωB97M-V": -1.3, "spread": "0.35 eV (28%)"}, "vibrations": "calculated", "desorption": {"log10_prefactor_per_second_at_250_C": 17.1, "log10_rate_constant_per_second": {"r²SCAN+rVV10": [3.9, 6.4, 8.1], "rev-vdW-DF2": [6.5, 8.6, 9.9], "optB88-vdW": [3.5, 6.2, 7.9], "HSE06-D3(BJ)": [2.3, 5.2, 7.1], "ωB97M-V": [2.9, 5.7, 7.5], "spread": [4.2, 3.4, 2.8]}}}, "fastest_reaction_by_r²SCAN+rVV10_at_250_C": {"equation": "HfCl₄ → HfCl₃* + Cl*, opening one of the face's Si–O bonds", "doubts": ["Some of these results are doubtful; see the notes after them."], "sort": "scission of its Hf–Cl bond", "lengths_at_its_top_Å": {"Hf–Cl, parting": 2.45, "O–Si, parting": 3.19, "Hf–O, forming": 1.95, "Cl–Si, forming": 2.91}, "bader_charge_of_the_gas's_atoms_at_its_end_e": -0.16, "barrier_eV": {"r²SCAN+rVV10": 0.24, "rev-vdW-DF2": 0.4, "optB88-vdW": 0.39, "HSE06-D3(BJ)": 0.26, "ωB97M-V": 0.23, "spread": "0.17 eV (71%)"}, "top_eV": {"r²SCAN+rVV10": -0.98, "rev-vdW-DF2": -0.6, "optB88-vdW": -0.86, "HSE06-D3(BJ)": -1.09, "ωB97M-V": -1.07, "spread": "0.49 eV (50%)"}, "reaction_energy_eV": {"r²SCAN+rVV10": -2.96, "rev-vdW-DF2": -2.61, "optB88-vdW": -2.88, "HSE06-D3(BJ)": -3.22, "ωB97M-V": -2.95, "spread": "0.61 eV (21%)"}, "vibrations": "calculated", "log10_prefactor_per_second_at_250_C": 12.9, "notes_on_the_results": {"doubts": ["One of its bonds parts where no saddle was located, so its saddle is that of another stage."]}}, "log10_rate_of_the_fastest_reaction_per_site_per_second": {"r²SCAN+rVV10": [4.2, 4.1, 4.1], "rev-vdW-DF2": [4.1, 4.0, 3.6], "optB88-vdW": [4.2, 4.1, 4.1], "HSE06-D3(BJ)": [4.2, 4.1, 4.1], "ωB97M-V": [4.2, 4.1, 4.1], "spread": [0.1, 0.1, 0.5]}, "other_reactions": [{"equation": "O–H* + HfCl₄ → O–HfCl₃* + HCl", "doubts": ["Some of these results are doubtful; see the notes after them."], "r²SCAN+rVV10": {"top_eV": -0.32, "reaction_energy_with_the_by_product_in_the_gas_eV": -0.32}, "notes_on_the_results": {"doubts": ["Another proposed path, which might be lower, came to nothing in DFT."]}}, {"equation": "HfCl₄ → HfCl₃* + Cl*", "doubts": ["Some of these results are doubtful; see the notes after them."], "r²SCAN+rVV10": {"top_eV": -0.21, "reaction_energy_eV": -2.37}, "notes_on_the_results": {"doubts": ["Its path passes through a minimum at -1.54 eV in r²SCAN+rVV10, and its rate includes the wait there, with another state's vibrations standing in for that minimum's."]}}]}}, "inhibitor_on_the_clean_surfaces": {"Cu(111)": {"cell": "0.88 nm², 64 atoms before the gas, 4×4 k-points and 510 eV", "whole_molecule": {"held_by": "no bond or hydrogen bond, going by distances", "shortest_distances_Å": {"its N to the face's Cu": 2.36}, "its_most_stretched_bond": "Si–N, by 4%", "bader_charge_of_the_bound_molecule_e": 0.0, "binding_energy_eV": {"r²SCAN+rVV10": -0.93, "rev-vdW-DF2": -0.66, "optB88-vdW": -0.81, "spread": "0.27 eV (29%)"}, "vibrations": "calculated", "desorption": {"log10_rate_constant_per_second": {"r²SCAN+rVV10": [7.8, 9.7, 11.0], "rev-vdW-DF2": [11.0, 12.4, "at once"], "optB88-vdW": [9.2, 10.9, 12.0], "spread": [3.2, 2.7, null]}}}, "fastest_reaction_by_r²SCAN+rVV10_at_250_C": {"equation": "SiMe₃(NMe₂) → C₅H₁₄NSi* + H*, by C–H scission", "doubts": ["Some of these results are doubtful; see the notes after them."], "sort": "scission of one of its C–H bonds", "lengths_at_its_top_Å": {"C–H, parting": 2.1}, "bader_charge_of_the_gas's_atoms_at_its_end_e": -0.26, "barrier_eV": {"r²SCAN+rVV10": 0.96, "rev-vdW-DF2": 0.87, "optB88-vdW": 0.94, "spread": "0.09 eV (9%)"}, "top_eV": {"r²SCAN+rVV10": 0.03, "rev-vdW-DF2": 0.21, "optB88-vdW": 0.13, "spread": "0.18 eV"}, "reaction_energy_eV": {"r²SCAN+rVV10": -0.37, "rev-vdW-DF2": -0.09, "optB88-vdW": -0.17, "spread": "0.28 eV (76%)"}, "vibrations": "calculated", "notes_on_the_results": {"doubts": ["By r²SCAN+rVV10 at 250 °C its H could return within a second, so its rate holds only if that H is carried off."]}}, "log10_rate_of_the_fastest_reaction_per_site_per_second": {"r²SCAN+rVV10": [0.8, 0.7, 0.7], "rev-vdW-DF2": [-1.3, -1.0, -0.8], "optB88-vdW": [-0.3, -0.2, -0.1], "spread": [2.1, 1.7, 1.5]}, "other_reactions": [{"equation": "SiMe₃(NMe₂) → SiMe₃* + NMe₂*", "r²SCAN+rVV10": {"top_eV": 0.87, "reaction_energy_eV": -0.45}}]}, "dried SiO₂": {"cell": "1.45 nm², 95 atoms before the gas, 1×1 k-points and 540 eV", "whole_molecule": {"held_by": "1 bond between its N and the face's Si", "shortest_distances_Å": {"its N to the face's Si": 1.94}, "its_most_stretched_bond": "Si–N, by 7%", "bader_charge_of_the_bound_molecule_e": 0.08, "binding_energy_eV": {"rev-vdW-DF2": -1.71, "optB88-vdW": -1.95, "ωB97M-V": -1.93}, "vibrations": "calculated", "desorption": {"log10_rate_constant_per_second": {"rev-vdW-DF2": [1.4, 5.0, 7.3], "optB88-vdW": [-1.4, 2.7, 5.4], "HSE06-D3(BJ)": [-0.3, 6.2], "ωB97M-V": [-1.3, 2.8, 5.5]}}}, "fastest_reaction_by_r²SCAN+rVV10_at_250_C": {"equation": "SiMe₃(NMe₂) → SiMe₃* + NMe₂*, opening one of the face's Si–O bonds", "doubts": ["Some of these results are doubtful; see the notes after them."], "sort": "scission of its Si–NMe₂ bond", "lengths_at_its_top_Å": {"Si–N, parting": 2.02, "O–Si, parting": 2.57, "Si–O, forming": 2.04, "N–Si, forming": 1.81}, "bader_charge_of_the_gas's_atoms_at_its_end_e": 0.1, "barrier_eV": {"r²SCAN+rVV10": 0.89, "rev-vdW-DF2": 0.95, "optB88-vdW": 0.92, "HSE06-D3(BJ)": 0.88, "ωB97M-V": 0.89, "spread": "0.07 eV (8%)"}, "top_eV": {"r²SCAN+rVV10": -0.97, "rev-vdW-DF2": -0.76, "optB88-vdW": -1.03, "HSE06-D3(BJ)": -0.98, "ωB97M-V": -1.04, "spread": "0.28 eV (29%)"}, "reaction_energy_eV": {"r²SCAN+rVV10": -3.64, "rev-vdW-DF2": -3.23, "optB88-vdW": -3.58, "HSE06-D3(BJ)": -3.78, "ωB97M-V": -3.63, "spread": "0.55 eV (15%)"}, "vibrations": "calculated and estimated", "notes_on_the_results": {"doubts": ["Its top has no imaginary vibration among the atoms that were moved, so it's very flat, or needs more of the face to move.", "A path with a saddle 0.14 eV lower was passed over, for its poorer product or its other stages."]}}, "log10_rate_of_the_fastest_reaction_per_site_per_second": {"r²SCAN+rVV10": [4.0, 5.2, 5.3], "rev-vdW-DF2": [3.3, 5.0, 4.8], "optB88-vdW": [3.6, 5.2, 5.3], "HSE06-D3(BJ)": [4.1, 5.3, 5.3], "ωB97M-V": [3.9, 5.2, 5.3], "spread": [0.8, 0.3, 0.5]}, "other_reactions": [{"equation": "O–H* + SiMe₃(NMe₂) → O–SiMe₃* + HNMe₂", "r²SCAN+rVV10": {"top_eV": -0.43, "reaction_energy_with_the_by_product_in_the_gas_eV": -1.03}}]}}, "inhibitor_layers": {"Cu(111)": {"form": "a layer of SiC₅H₁₄N from SiMe₃(NMe₂), held by C–Cu bonds (SiMe₃(NMe₂) → SiC₅H₁₄N* + ½ H₂)", "height_Å": 6.2, "bonds_to_the_face": {"C–Cu": {"for_each_molecule": 1.5, "mean_Å": 2.17}, "N–Cu": {"for_each_molecule": 0.2, "mean_Å": 2.19}}, "share_of_the_face_hidden_from_above": 0.98, "widest_opening_from_above_Å": 0.5, "widest_opening_with_one_missing_Å": 5.2, "energy_of_adding_the_first_eV": {"r²SCAN+rVV10": -0.1, "rev-vdW-DF2": 0.21, "optB88-vdW": 0.15, "spread": "0.31 eV (310%)"}, "notes_on_the_results": {"doubts": ["By r²SCAN+rVV10 this form wouldn't be taken up in 100 s at 100 Pa and then stay for a second, between 100 and 300 °C, so the layer may not form.", "At 200 °C, with the inhibitor at 100 Pa and what it gives off at 0.1 Pa, this layer's free energy is about 2.2 eV a cell above that of the clean face, by r²SCAN+rVV10 and a lone molecule's thermal terms. So it would fill only with more of the inhibitor, or less of that gas."]}}, "dried SiO₂": {"form": "a layer of SiC₃H₉ and C₂H₆N from SiMe₃(NMe₂), held by Si–O bonds, in which each molecule has opened one of the face's own bonds (SiMe₃(NMe₂) → SiC₃H₉* + C₂H₆N*)", "doubts": ["Some of these results are doubtful; see the notes after them."], "molecules_in_the_cell": 1, "molecules_per_nm2": 0.7, "height_Å": 3.1, "bonds_to_the_face_of_its_largest_fragment": {"Si–O": {"for_each_molecule": 1.0, "mean_Å": 1.65}}, "share_of_the_face_hidden_from_above": 0.36, "widest_opening_from_above_Å": 7.0, "face's_protons_left_in_the_cell": {"O–H": 2}, "energy_of_adding_the_first_eV": {"r²SCAN+rVV10": -3.64, "rev-vdW-DF2": -3.22, "optB88-vdW": -3.58, "HSE06-D3(BJ)": -3.79, "ωB97M-V": -3.63, "spread": "0.57 eV (16%)"}, "notes_on_the_results": {"doubts": ["The layer that we call full hides 36% of the face, not counting the face's own groups, and has an opening 7.0 Å wide. One more molecule can be added, and only our criterion on its energy stops the layer there."]}}}, "precursor_on_a_full_layer": {"Cu(111)": "It wasn't calculated, since this layer isn't shown to stay at any of these temperatures, by any of the methods.", "dried SiO₂": {"cell": "1.45 nm², with 117 atoms in the slab and its layer, 1×1 k-points and a cutoff of 540 eV", "not_searched": ["The clean face's reaction HfCl₄ → HfCl₃* + Cl* wasn't searched here."], "whole_molecule": {"held_by": "bonding of its Hf to the face's O and hydrogen bonding of its Cl to the face's H", "shortest_distances_Å": {"its Cl to the face's H": 2.42, "its Hf to the face's O": 2.29}, "height_of_its_Hf_above_the_undisturbed_layer's_highest_heavy_atom_Å": -0.7, "bader_charge_of_the_bound_molecule_e": -0.04, "binding_energy_eV": {"r²SCAN+rVV10": -0.97, "rev-vdW-DF2": -0.78, "optB88-vdW": -1.04, "HSE06-D3(BJ)": -1.07, "ωB97M-V": -1.06, "spread": "0.29 eV (30%)"}, "vibrations": "estimated", "desorption": {"log10_prefactor_per_second_at_250_C": 18.1, "log10_rate_constant_per_second": {"r²SCAN+rVV10": [7.3, 9.4, 10.8], "rev-vdW-DF2": [9.5, 11.2, 12.3], "optB88-vdW": [6.4, 8.7, 10.2], "HSE06-D3(BJ)": [6.1, 8.4, 10.0], "ωB97M-V": [6.2, 8.5, 10.0], "spread": [3.4, 2.8, 2.3]}}}, "fastest_reaction_by_r²SCAN+rVV10_at_250_C": {"equation": "O–H* + HfCl₄ → O–HfCl₃* + HCl", "sort": "exchange of its Cl with the face's O–H", "lengths_at_its_top_Å": {"O–H, parting": 1.4, "H–Cl, forming": 1.43, "Hf–O, forming": 2.04}, "barrier_eV": {"r²SCAN+rVV10": 0.66, "rev-vdW-DF2": 0.56, "optB88-vdW": 0.59, "HSE06-D3(BJ)": 0.68, "ωB97M-V": 0.77, "spread": "0.21 eV (32%)"}, "top_eV": {"r²SCAN+rVV10": -0.31, "rev-vdW-DF2": -0.22, "optB88-vdW": -0.45, "HSE06-D3(BJ)": -0.39, "ωB97M-V": -0.29, "spread": "0.23 eV (74%)"}, "reaction_energy_with_the_by_product_in_the_gas_eV": {"r²SCAN+rVV10": -0.37, "rev-vdW-DF2": -0.32, "optB88-vdW": -0.54, "HSE06-D3(BJ)": -0.53, "ωB97M-V": -0.5, "spread": "0.22 eV (59%)"}, "desorption_barrier_of_the_by_product_eV": {"r²SCAN+rVV10": 0.29, "rev-vdW-DF2": 0.26, "optB88-vdW": 0.3, "HSE06-D3(BJ)": 0.25, "ωB97M-V": 0.25, "spread": "0.05 eV (17%)"}, "vibrations": "calculated and estimated", "log10_prefactor_per_second_at_250_C": 13.8}, "log10_rate_of_the_fastest_reaction_per_site_per_second": {"r²SCAN+rVV10": [3.6, 2.9, 2.4], "rev-vdW-DF2": [2.7, 2.0, 1.7], "optB88-vdW": [4.1, 3.9, 3.4], "HSE06-D3(BJ)": [4.0, 3.5, 3.0], "ωB97M-V": [3.4, 2.7, 2.2], "spread": [1.4, 1.9, 1.7]}, "other_reactions": [{"equation": "HfCl₄ → HfCl₃* + Cl*", "r²SCAN+rVV10": {"top_eV": -0.17, "reaction_energy_eV": -1.41}}, {"equation": "O–[C₃H₉Si]* + HfCl₄ → O–HfCl₃* + [C₃H₉Si]Cl, where the inhibitor's group is in square brackets", "r²SCAN+rVV10": {"top_eV": 1.22, "reaction_energy_with_the_by_product_in_the_gas_eV": 0.08}}]}}, "precursor_on_a_layer_with_one_molecule_missing": {"Cu(111)": "It wasn't calculated, since this layer isn't shown to stay at any of these temperatures, by any of the methods.", "dried SiO₂": "The cell holds one molecule, so this is the clean surface."}, "comparison": {"about": "These are calculated steps on ideal slabs, and no forecast of whether or where a film grows, even where the methods agree. A rule that we built on such steps called 22 of 50 published cases of selective deposition rightly (44%), where always saying “no selectivity” gets 25. What follows comes from the same states as the rates above. The precursor's uptake is how often an empty site gains it for at least a second. Where the bound molecule stays that long, every collision is assumed to count, less any that a calculated saddle before that state turns back. Otherwise it's the collisions times the chance of its likeliest reaction that leaves its central atom there. It has a range where a product can fall back or carry that atom off, or where the whole molecule, if it ignored its neighbours, would fill most sites but leaves within a second, as the further step that uses that state up takes a second or no time. Where r²SCAN+rVV10 has a by-product leave within that second, its calculated exit is the further step, and gives no range. By our own criterion the inhibitor stays where a lone molecule takes the layer's form within 100 s at 100 Pa, and then can't return to the gas within a second. A form that loses an H to a metal, or an acidic one to a bare metallic nitride's N or a metal's adsorbed O (whose hop to the metal is assumed), stays instead unless it's over 0.2 eV uphill in free energy, with that H adsorbed or gone as H₂ at 0.1 Pa, and always where we lack the H's energy. The layer is then taken to be complete, unless heat removes one of its molecules, or takes one over the top of a scission on a metal (other than a β hydrogen's), within a second, which may only thin it, and the precursor then has no rate. Nor has it where a form that wouldn't last crosses such a top, or loses one of two fragments other than H, sooner than it returns to the gas. Otherwise, where no form stays the surface is taken to be clean, though a few molecules may still break there, and where only another form does, whose layer wasn't calculated, the precursor has no rate. A layer is full by our own cut-off on what a further molecule gains, and a missing molecule's site is as it was before the inhibitor came. Further bonds, cross-links and reactions of a molecule's leftover ligands are left out, and only a few sorts of loss were searched. A form that has given off a by-product is assumed not to return, though on a hydroxylated oxide it might, by taking a neighbouring OH's proton.", "the_inhibitor's_fate": {"Cu(111)": {"r²SCAN+rVV10": ["doesn't stay", "doesn't stay", "doesn't stay"], "rev-vdW-DF2": ["doesn't stay", "doesn't stay", "doesn't stay"], "optB88-vdW": ["doesn't stay", "doesn't stay", "doesn't stay"]}, "dried SiO₂": {"note": "These leave out its decomposition, which has no calculated rate.", "r²SCAN+rVV10": ["stays", "stays", "stays"], "rev-vdW-DF2": ["stays", "stays", "stays"], "optB88-vdW": ["stays", "stays", "stays"], "HSE06-D3(BJ)": ["stays", "stays", "stays"], "ωB97M-V": ["stays", "stays", "stays"]}}, "log10_of_the_precursor's_uptake_on_Cu(111)_over_that_on_dried SiO₂": {"without the inhibitor": {"r²SCAN+rVV10": ["-3.0 to 0.0", "-5.5 to 0.0", "-7.2 to 0.0"], "rev-vdW-DF2": ["-8.8 to 0.0", "-10.1 to 0.1", "-10.7 to 0.3"], "optB88-vdW": ["-8.1 to 0.0", "-9.6 to 0.0", "-10.6 to 0.0"], "spread": [5.8, 4.6, 3.5]}}, "at_250_C": {"the inhibitor": "By r²SCAN+rVV10, on Cu(111) the inhibitor doesn't stay, and on dried SiO₂ it stays. On dried SiO₂ one more molecule would still lower the free energy, by about 0.2 eV, so a real layer may be denser, and may block better. On dried SiO₂ the layer that we call full hides only 36% of the face, not counting any groups of the face's own. On dried SiO₂ no rate is given for the layer's loss by heat or H₂O.", "without the inhibitor": "By r²SCAN+rVV10, on Cu(111) the precursor is taken up by reacting (HfCl₄ → HfCl₃* + Cl*), at about 10^-1 s⁻¹, or at about 10^4 s⁻¹ if that product, which can fall back, is used up at once. On dried SiO₂ the precursor is taken up by reacting (HfCl₄ → HfCl₃* + Cl*, opening one of the face's Si–O bonds), at about 10^4 s⁻¹. On dried SiO₂ part of that reaction's way has no calculated top, so the rate may be too high. Its calculated uptake is left undecided between the two by all 3 methods."}}, "run_times": {"about": "Measured hours of all the calculations that this pair draws on, most of which other records share. A card is a GPU.", "programs": ["dft", "dft", "PET-MAD-S 1.6.0", "simple-dftd3 1.7"], "r²SCAN+rVV10": {"core_hours": 595.12}, "rev-vdW-DF2": {"core_hours": 51.02}, "optB88-vdW": {"core_hours": 50.8}, "HSE06-D3(BJ)": {"core_hours": 53.76, "card_hours": 0.01}, "ωB97M-V": {"core_hours": 143.12, "card_hours": 0.01}, "searches, and other runs": {"core_hours": 269.44, "card_hours": 0.17}}}